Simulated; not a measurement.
{"formula": "PbUV2O9", "space_group": "P2_1/c", "property": "electric field gradients and quadrupole couplings", "method": {"name": "r²SCAN", "program": "dft", "known_error": "In our tests on 74 crystals, 83 quadrupole couplings of various elements lay typically 10% from the measured ones, and within 25% four times in five, though small ones can be far off."}, "notes": ["The gradients are for atoms at rest. Vzz is the tensor's principal value of largest size. A coupling is the size of eQVzz/h, for the isotope's tabulated quadrupole moment Q (Stone, IAEA, INDC(NDS)-0833, 2021). A site's number counts its element's sites in the structure's order. The gradients are calculated with harder PAW data than usual, which can change the gradients at elements other than U by about a tenth.", "Spin–orbit coupling is left out, which can move the gradients at and beside Pb and U. In our tests it moved some heavy elements' by next to nothing, and Bi's in Bi₂Se₃ by over half.", "The remaining notes are on the crystal's structure and ground state.", "Where empty 5f levels set the gap, that in r²SCAN can be far narrower than a hybrid functional's, and we haven't tested it against measurement.", "With spin–orbit coupling a gap in r²SCAN is usually too narrow, so it needn't be nearer the real one than the gap without."], "caution": "Some of these results are doubtful; see the notes after them.", "values": {"sites": {"Pb": {"Vzz_1e21_V_per_m2": -13.6, "asymmetry": 0.85}, "U": {"Vzz_1e21_V_per_m2": 82.9, "asymmetry": 0.37, "Vzz_axis": "towards a neighbouring O"}, "V1": {"Vzz_1e21_V_per_m2": -4.15, "asymmetry": 0.85, "isotope": "51V", "quadrupole_coupling_size_MHz": 5.21, "highest_NQR_line_MHz": 1.03}, "V2": {"Vzz_1e21_V_per_m2": -3.04, "asymmetry": 0.96, "isotope": "51V", "quadrupole_coupling_size_MHz": 3.82, "highest_NQR_line_MHz": 0.737}, "O1": {"Vzz_1e21_V_per_m2": -1.84, "asymmetry": 0.98, "isotope": "17O", "quadrupole_coupling_size_MHz": 1.14, "highest_NQR_line_MHz": 0.303}, "O2": {"Vzz_1e21_V_per_m2": -2.61, "asymmetry": 0.44, "isotope": "17O", "quadrupole_coupling_size_MHz": 1.62, "highest_NQR_line_MHz": 0.469}, "O3": {"Vzz_1e21_V_per_m2": -0.56, "asymmetry": 0.39, "isotope": "17O", "quadrupole_coupling_size_MHz": 0.346, "highest_NQR_line_MHz": 0.101}, "O4": {"Vzz_1e21_V_per_m2": 1.86, "asymmetry": 0.3, "isotope": "17O", "quadrupole_coupling_size_MHz": 1.15, "highest_NQR_line_MHz": 0.339}, "O5": {"Vzz_1e21_V_per_m2": 2.41, "asymmetry": 0.66, "isotope": "17O", "quadrupole_coupling_size_MHz": 1.49, "highest_NQR_line_MHz": 0.417}, "O6": {"Vzz_1e21_V_per_m2": 3.98, "asymmetry": 0.56, "isotope": "17O", "quadrupole_coupling_size_MHz": 2.46, "highest_NQR_line_MHz": 0.7}, "O7": {"Vzz_1e21_V_per_m2": 1.39, "asymmetry": 0.28, "isotope": "17O", "quadrupole_coupling_size_MHz": 0.863, "highest_NQR_line_MHz": 0.255}, "O8": {"Vzz_1e21_V_per_m2": 2.63, "asymmetry": 0.59, "isotope": "17O", "quadrupole_coupling_size_MHz": 1.63, "highest_NQR_line_MHz": 0.462}, "O9": {"Vzz_1e21_V_per_m2": -4.07, "asymmetry": 0.25, "isotope": "17O", "quadrupole_coupling_size_MHz": 2.52, "highest_NQR_line_MHz": 0.746}}}, "structure": {"cell": {"a": 6.934, "b": 9.677, "c": 13.418, "beta": 118.65}, "sites": [["Pb", "4e", 0.1588, 0.1869, 0.4657], ["U", "4e", 0.2721, 0.5044, 0.7289], ["V", "4e", 0.2361, 0.5384, 0.3301], ["V", "4e", 0.3156, 0.7258, 0.0351], ["O", "4e", 0.0045, 0.6131, 0.229], ["O", "4e", 0.1188, 0.096, 0.8602], ["O", "4e", 0.1337, 0.6032, 0.9673], ["O", "4e", 0.1733, 0.1184, 0.114], ["O", "4e", 0.2095, 0.6954, 0.6123], ["O", "4e", 0.3621, 0.6447, 0.4527], ["O", "4e", 0.3837, 0.6251, 0.8439], ["O", "4e", 0.4096, 0.0058, 0.7792], ["O", "4e", 0.4348, 0.1552, 0.3755]], "relaxed_in": "r²SCAN", "starting_structure": "a calculated one from the Materials Project"}, "ground_state": {"method": "r²SCAN", "program": "dft", "energy_above_hull_meV_per_atom": 0, "magnetic_order": "none"}, "notes_on_the_results": {"notes": ["Where the asymmetry is near 1, Vzz's sign and axis say little.", "The remaining notes are on the crystal's structure and ground state.", "The ground state's band edges weren't searched for again with spin–orbit coupling, so its gap with that may be too wide."]}, "run_times": {"this_property": ["r²SCAN single point with electric field gradients (52 atoms, 48 k-points, 800 eV cutoff): 2.1 min on 16 vCPUs (AMD EPYC)."]}}